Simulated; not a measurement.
{"formula": "LiSrRhH6", "space_group": "F-43m", "property": "electric field gradients and quadrupole couplings", "method": {"name": "r²SCAN", "program": "dft", "known_error": "In our tests on 74 crystals, 83 quadrupole couplings of various elements lay typically 10% from the measured ones, and within 25% four times in five, though small ones can be far off."}, "notes": ["The gradients are for atoms at rest. Vzz is the tensor's principal value of largest size. A coupling is the size of eQVzz/h, for the isotope's tabulated quadrupole moment Q (Stone, IAEA, INDC(NDS)-0833, 2021).", "Our tests had no ²H.", "The remaining notes are on the crystal's structure and ground state.", "The gap in r²SCAN is typically 20 to 30% too narrow, by our tests."], "values": {"sites": {"Li": {"Vzz_1e21_V_per_m2": 0.0}, "Sr": {"Vzz_1e21_V_per_m2": 0.0}, "Rh": {"Vzz_1e21_V_per_m2": 0.0}, "H": {"Vzz_1e21_V_per_m2": 1.0, "asymmetry": 0.29, "Vzz_axis": "along ⟨100⟩ (towards a neighbouring Rh)", "isotope": "2H", "quadrupole_coupling_size_MHz": 0.069, "highest_NQR_line_MHz": 0.057}}}, "structure": {"cell": {"a": 7.294}, "sites": [["Li", "4a", 0, 0, 0], ["Sr", "4b", 0.5, 0.5, 0.5], ["Rh", "4c", 0.25, 0.25, 0.25], ["H", "24g", 0.0233, 0.25, 0.25]], "relaxed_in": "r²SCAN", "starting_structure": "a calculated one, made by putting other elements into a structure from the Materials Project or the Crystallography Open Database and relaxing it with the learned potential PET-OMat"}, "ground_state": {"method": "r²SCAN", "program": "dft", "energy_above_hull_meV_per_atom": 0, "magnetic_order": "none"}, "run_times": {"this_property": ["r²SCAN single point with electric field gradients (9 atoms, 7×7×7 k-mesh): 5 s on 4 vCPUs (Intel Xeon)."]}}